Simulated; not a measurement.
{"formula": "YMgRhPd", "space_group": "F-43m", "property": "orbital make-up of the electronic states", "method": {"name": "r²SCAN, with Löwdin's projections of the states", "program": "our DFT code", "known_error": "In our tests on 61 crystals, our DFT code and VASP agreed within 0.05 eV on a centre and 1 point on a share nine times in ten, but another choice of orbitals often changes a share by 10 to 60% of itself, and typically moves a centre by 0.1 eV, or by 0.3 for an early metal's d and 0.7 for a metal's p."}, "notes": ["Our DFT code projects the states on free atoms' orbitals, made orthogonal by Löwdin's method, and our own script averages over energy, so counts and shares are approximate.", "A shell's centre is the mean energy of the middle 80% of its filled states, over all its element's atoms, and its marks are the means around their 10% and 90% points. Its count includes its share of the bonds, so a formally empty shell has one too.", "Energies are from the Fermi level, and states are counted down to −12 eV, or −17 for Y 4d. A shell may have gaps between its marks, so its centre is a mean and needn't be a level. Weight in a distant band can pull a mark far out, and the centre too.", "Densities of states are of both spins, and are converged to about 5%, except beside narrow peaks and in dips. Those at the Fermi level are averaged over about 0.1 eV, so beside a steep edge they take in its tail.", "The rest of the states lies in shells that aren't named, such as most elements' outer s, or in no orbital, as between the atoms. Most metals' empty p shells aren't projected on, so their neighbours' counts and shares take in part of that weight.", "The d shell of Y is wide enough to take in part of the neighbours' states, so its weight in the filled states and at the Fermi level can be too high."], "structure": {"cell": {"a": 6.618}, "sites": [["Y", "4a", 0, 0, 0], ["Mg", "4b", 0.5, 0.5, 0.5], ["Rh", "4c", 0.25, 0.25, 0.25], ["Pd", "4d", 0.75, 0.75, 0.75]], "relaxed_in": "r²SCAN", "starting_structure": "a calculated one from the Alexandria database"}, "values": {"filled_shells": {"Y 4d": {"electrons_per_atom": 2.2, "centre_eV": -2.8, "lower_mark_eV": -4.5, "upper_mark_eV": -0.6}, "Rh 4d": {"electrons_per_atom": 8.6, "centre_eV": -2.26, "lower_mark_eV": -3.7, "upper_mark_eV": -1.5}, "Pd 4d": {"electrons_per_atom": 9.4, "centre_eV": -3.52, "lower_mark_eV": -4.3, "upper_mark_eV": -2.2}}, "states_at_the_fermi_level_per_eV_per_atom": 0.5, "mean_states_per_eV_per_atom_in_ranges_from_the_fermi_level": {"−1.5 to 0 eV": 0.39, "−0.3 to 0 eV": 0.3, "0 to 0.3 eV": 0.54, "0 to 1.5 eV": 0.54}, "shares_at_the_fermi_level_percent": {"Y 4d": 26, "Rh 4d": 22, "Pd 4d": 13, "the rest": 38}, "states_at_the_fermi_level_per_eV_per_atom_of_its_element": {"Y 4d": 0.52, "Rh 4d": 0.45, "Pd 4d": 0.26}}, "ground_state": {"method": "r²SCAN", "program": "our DFT code", "energy_above_hull_meV_per_atom": 51, "magnetic_order": "none"}, "notes_on_the_results": {"notes": ["Within 1.5 eV of the Fermi level the density of states, per eV and atom and averaged over about 0.1 eV, is highest (0.68) at the lower end of that range. Within 1.5 eV of the Fermi level it is lowest (0.28) at −0.20 eV."]}, "run_times": {"this_property": ["Our DFT code, r²SCAN single point with density of states (4 atoms, 9×9×9 k-mesh, 17×17×17 k-mesh for the density of states): 29 s on 4 vCPUs (Intel Xeon)."]}}